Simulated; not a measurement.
{"title": "Ligand's removal by a hydrogen atom, on β-Si₃N₄(0001) with 6.0 NH₂ and 6.0 NH per nm²: first SiH₂Cl₂ binds at N–H and loses Cl as HCl; and in this step an H atom takes the grafted group's Cl, as HCl", "sort": "ligand's removal by a hydrogen atom", "process": "Steps of this sort occur in a plasma's half-cycle of atomic layer deposition. These molecules and this surface are one of many combinations that were calculated for comparison, and need not be a working process.", "equation": "N–SiH₂Cl* + H → N–SiH₂* + HCl", "notation": "A star marks what is bound to the surface. The atoms before a grafted atom count the surface's hydrogens that its ligands have taken, and it may be bonded to more.", "surface": "β-Si₃N₄(0001) with 6.0 NH₂ and 6.0 NH per nm², carrying the product of N–H* + SiH₂Cl₂ → N–SiH₂Cl* + HCl. Its Si atom is bonded to one NH of the face's own", "molecules": ["SiH₂Cl₂, dichlorosilane (DCS)", "H, hydrogen atom", "HCl, hydrogen chloride"], "series": [{"series": "on several surfaces: first SiH₂Cl₂ binds at X–H and loses Cl as HCl; and in this step an H atom takes the grafted group's Cl, as HCl", "what_changes": "the surface", "here": "β-Si₃N₄(0001) with 6.0 NH₂ and 6.0 NH per nm²"}, {"series": "on β-Si₃N₄(0001) with 6.0 NH₂ and 6.0 NH per nm²: first SiH₂L₂ binds at N–H and loses L as HL; and in this step an H atom takes the grafted group's L, as HL", "what_changes": "the ligand L", "here": "Cl"}, {"series": "on β-Si₃N₄(0001) with 6.0 NH₂ and 6.0 NH per nm²: first a precursor of Si binds at N–H and loses Cl as HCl; and in this step an H atom takes the grafted group's Cl, as HCl", "what_changes": "the rest of the precursor", "here": "SiH₂Cl₂"}], "method": {"slab": "The slab was cut from the bulk crystal, with five atomic planes. Its lowest layers are held at the bulk's places, and their cut bonds are capped with H. Its top was annealed with the learned potential PET-MAD-S 1.6, and r²SCAN+rVV10 then chose among several forms. The cell has r²SCAN+rVV10's own lattice constants. The crystal's own narrow channels run straight through the slab, to its held back. For this record DFT relaxed all but the 60 held atoms of the slab's 162 (Si₄₆N₆₉H₄₆Cl), in a periodic cell of 13.16 by 13.16 Å at 120° (1.50 nm²) that is 25 Å high.", "dft": "Plane-wave PAW DFT in our DFT code, with a cutoff of 510 eV (around which the plane waves fade out), the Γ point alone, Gaussian smearing of 0.01 eV and a dipole correction. Each gas is one molecule in a box, at the same cutoff. Structures were converged on r²SCAN+rVV10's own forces, to 0.03 eV/Å unless a doubt says otherwise, by our optimiser, in which a learned potential only chooses the next point. Each energy is then a single point with a search for lower electronic states, magnetic ones included. The values in HSE06-D3(BJ), rev-vdW-DF2, RPBE and ωB97M-V are such single points on r²SCAN+rVV10's structures, and not those methods' own minima or saddles. RPBE has no dispersion term, so can put a state that dispersion binds, as it does a large adsorbed molecule, far too high.", "search": "Paths were searched with the potential PET-MAD (PET-MAD-S 1.6, learned from r²SCAN without spin), with D3(BJ) added. From 1 choice of reacting atoms it relaxed 255 poses with the bonds half made, tried to climb from 36 of them to saddles, and drove the bonds from 20 other starts, and found 13 paths, repeats included. 5 of the lowest paths were then tried in DFT. The record gives one that runs downhill from the gas if there is one, and otherwise the lowest, preferring those without side reactions. Each saddle has a negative curvature in DFT, and was followed down on both sides. A lower path, or another reaction altogether, may exist. Any barrier between the gas and the path's start wasn't searched for in DFT.", "clusters": "A value “on a cluster” is the slab's in ωB97M-V, plus the named method's less ωB97M-V's on H5ClNSi, which is cut from each structure around the reacting atoms, with H on its 1 cut bonds. A gas is its own cluster. Those runs are our DFT code's, all-electron and scalar-relativistic, with the functionals in x2c-TZVPPall with added diffuse functions, and with no counterpoise correction. CCSD(T) is on restricted Hartree–Fock orbitals, with a frozen core and frozen natural orbitals, in x2c-TZVPPall, and MP2 adds the step to x2c-QZVPPall with diffuse functions, without extrapolating. Whatever the cluster leaves out, such as most of a molecule's binding by dispersion, stays the hybrid's. As a test of the cut, the change from r²SCAN+rVV10 to ωB97M-V in the barrier differs by 0.11 eV between cluster and slab, or 15% of that value.", "zero_point_terms": "They are harmonic, from the vibrations of 7 atoms at and around the reacting bonds, with all the others held. Each is for r²SCAN+rVV10's own states, and needn't suit a method whose value is between others."}, "known_errors": ["This sort of step hasn't been checked against measurements. Where 17 of our saddles' energies from the gas were set against experiments, mostly for small molecules on silicon and metals, r²SCAN+rVV10 was off by 0.38 eV on average (70% of their mean size), and too low in 16. On the same structures the error was 0.30 eV (55%) in rev-vdW-DF2, 0.28 eV (51%) in RPBE.", "In 97 random steps of this kind, searched with one potential, a second search with twice the tries found a path more than 0.1 eV lower, or one with no barrier, in 16, where barriers averaged 0.9 eV. Three slower ones hadn't ended, and neither search can find a mechanism that wasn't among its routes.", "On our structures, mostly of non-metals, VASP's single points repeated 133 of r²SCAN+rVV10's barriers to 0.008 eV on average (1% of their mean size), and 159 reaction energies to 0.012 eV (1%). A finer k-mesh moved such values by under 0.01 eV on average (under 1%), and by 0.17 eV at most.", "Energies are electronic ones, extrapolated to no smearing, with no zero-point, thermal or entropy terms and no spin–orbit coupling. They hold for this slab and coverage, and the slab's size wasn't varied for this case."], "doubts": ["Some of these results are doubtful; see the notes after them."], "reacting_bonds": {"site_and_mechanism": "at the ligand's Cl", "bonds_to_form": ["H163–Cl162"], "bonds_to_break": ["Si159–Cl162"]}, "outcome": "One saddle was found on the path.", "values": [{"quantity": "barrier", "definition": "The energy of the saddle less that of the adsorbed complex. The path itself starts 0.08 eV above the latter, and no barrier between those two was calculated.", "eV": {"r²SCAN+rVV10": 0.72, "CCSD(T) on a cluster": 0.94, "HSE06-D3(BJ)": 0.73, "rev-vdW-DF2": 0.54, "RPBE": 0.41, "ωB97M-V": 0.91}, "agreement": "The slab's 4 methods with dispersion span 0.37 eV, or 51% of r²SCAN+rVV10's value.", "zero_point_term_to_add_eV": {"r²SCAN+rVV10": 0.0}}, {"quantity": "saddle's energy from the gas", "definition": "The energy of the saddle less that of the reactants apart. It's negative where the saddle lies below the gas's level.", "eV": {"r²SCAN+rVV10": 0.53, "CCSD(T) on a cluster": 0.91, "HSE06-D3(BJ)": 0.68, "rev-vdW-DF2": 0.35, "RPBE": 0.51, "ωB97M-V": 0.92}, "agreement": "The slab's 4 methods with dispersion agree on the sign, and span 0.57 eV, or 108% of r²SCAN+rVV10's value. RPBE, without dispersion, has the same sign as r²SCAN+rVV10.", "zero_point_term_to_add_eV": {"r²SCAN+rVV10": 0.05}}, {"quantity": "reverse barrier", "definition": "The energy of the saddle less that of the path's end.", "eV": {"r²SCAN+rVV10": 0.3, "CCSD(T) on a cluster": 0.6, "HSE06-D3(BJ)": 0.4, "rev-vdW-DF2": 0.27, "RPBE": 0.4, "ωB97M-V": 0.53}, "agreement": "The slab's 4 methods with dispersion span 0.26 eV, or 87% of r²SCAN+rVV10's value.", "zero_point_term_to_add_eV": {"r²SCAN+rVV10": -0.06}}, {"quantity": "largest rise", "definition": "Each method's own largest rise from one state to a later one, between the reactants and the products, among the states that it calculated. In r²SCAN+rVV10 it's from the adsorbed complex to the saddle.", "eV": {"r²SCAN+rVV10": 0.72, "CCSD(T) on a cluster": 0.94, "HSE06-D3(BJ)": 0.73, "rev-vdW-DF2": 0.54, "RPBE": 0.51, "ωB97M-V": 0.92}, "agreement": "The slab's 4 methods with dispersion span 0.38 eV, or 53% of r²SCAN+rVV10's value.", "zero_point_term_to_add_eV": {"r²SCAN+rVV10": 0.0}}, {"quantity": "adsorption energy", "definition": "The energy of the adsorbed complex less that of the reactants apart. It's negative where the gas binds, before it reacts. Only places near the reacting sites were searched.", "eV": {"r²SCAN+rVV10": -0.19, "CCSD(T) on a cluster": -0.03, "HSE06-D3(BJ)": -0.05, "rev-vdW-DF2": -0.19, "RPBE": 0.11, "ωB97M-V": 0.01}, "agreement": "The slab's 4 methods with dispersion lie on both sides of zero, and span 0.20 eV, or 105% of r²SCAN+rVV10's value. RPBE, without dispersion, has the opposite sign to r²SCAN+rVV10.", "zero_point_term_to_add_eV": {"r²SCAN+rVV10": 0.05}}, {"quantity": "reaction energy", "definition": "The energy of the products apart less that of the reactants apart. It's negative where the step releases energy. The surface after was relaxed from this path's end, and may not be in its lowest form.", "eV": {"r²SCAN+rVV10": 0.37, "CCSD(T) on a cluster": 0.44, "HSE06-D3(BJ)": 0.42, "rev-vdW-DF2": 0.21, "RPBE": 0.06, "ωB97M-V": 0.51}, "agreement": "The slab's 4 methods with dispersion agree on the sign, and span 0.30 eV, or 81% of r²SCAN+rVV10's value. RPBE, without dispersion, has the same sign as r²SCAN+rVV10.", "zero_point_term_to_add_eV": {"r²SCAN+rVV10": 0.08}}, {"quantity": "reaction energy before anything leaves", "definition": "The energy of the path's end less that of the reactants apart.", "eV": {"r²SCAN+rVV10": 0.24, "CCSD(T) on a cluster": 0.31, "HSE06-D3(BJ)": 0.28, "rev-vdW-DF2": 0.08, "RPBE": 0.11, "ωB97M-V": 0.38}, "agreement": "The slab's 4 methods with dispersion agree on the sign, and span 0.30 eV, or 125% of r²SCAN+rVV10's value. RPBE, without dispersion, has the same sign as r²SCAN+rVV10.", "zero_point_term_to_add_eV": {"r²SCAN+rVV10": 0.11}}, {"quantity": "desorption energy of what leaves", "definition": "The energy of the products apart less that of the path's end. It includes the surface's relaxation afterwards, and no barrier to it was searched for.", "eV": {"r²SCAN+rVV10": 0.14, "CCSD(T) on a cluster": 0.13, "HSE06-D3(BJ)": 0.15, "rev-vdW-DF2": 0.13, "RPBE": -0.04, "ωB97M-V": 0.12}, "agreement": "The slab's 4 methods with dispersion agree on the sign, and span 0.03 eV, or 21% of r²SCAN+rVV10's value. RPBE, without dispersion, has the opposite sign to r²SCAN+rVV10.", "zero_point_term_to_add_eV": {"r²SCAN+rVV10": -0.03}}], "rate_constants": {"about": "log₁₀ of rates in s⁻¹ over one saddle at one site, by harmonic transition-state theory. Each takes its method's energies, and r²SCAN+rVV10's quantum vibrations of the atoms that the zero-point terms cover, with those under 50 cm⁻¹ raised to that. The spread is that of the methods with dispersion. It isn't the whole error, since tunnelling, other paths, anharmonic motion and the other atoms' entropy are left out. None is given where a barrier is too low for the theory, or from a molecule that the method binds by under 3kT. They haven't been checked against measurements, and aren't rates of growth or etching.", "tables": [{"of": "From the gas over the saddle. It's for a free site and an ideal gas at 1 Torr, and holds while adsorbed molecules mostly desorb again. None is given where they would mostly fill the site.", "rates": [{"celsius": 100, "log10_per_second": {"r²SCAN+rVV10": -2.2, "CCSD(T) on a cluster": -7.4, "HSE06-D3(BJ)": -4.2, "rev-vdW-DF2": 0.3, "RPBE": -1.9, "ωB97M-V": -7.4}, "spread_in_decades": 7.7}, {"celsius": 200, "log10_per_second": {"r²SCAN+rVV10": -0.6, "CCSD(T) on a cluster": -4.6, "HSE06-D3(BJ)": -2.1, "rev-vdW-DF2": 1.4, "RPBE": -0.4, "ωB97M-V": -4.7}, "spread_in_decades": 6.1}, {"celsius": 300, "log10_per_second": {"r²SCAN+rVV10": 0.5, "CCSD(T) on a cluster": -2.9, "HSE06-D3(BJ)": -0.8, "rev-vdW-DF2": 2.1, "RPBE": 0.7, "ωB97M-V": -2.9}, "spread_in_decades": 5.0}, {"celsius": 400, "log10_per_second": {"r²SCAN+rVV10": 1.2, "CCSD(T) on a cluster": -1.6, "HSE06-D3(BJ)": 0.1, "rev-vdW-DF2": 2.6, "RPBE": 1.4, "ωB97M-V": -1.7}, "spread_in_decades": 4.3}]}, {"of": "From the adsorbed complex over the saddle. The molecule can desorb instead, so this doesn't rank gases by how readily they react.", "rates": [{"celsius": 100, "log10_per_second": {"r²SCAN+rVV10": 3.3, "CCSD(T) on a cluster": null, "HSE06-D3(BJ)": null, "rev-vdW-DF2": 5.7, "RPBE": null, "ωB97M-V": null}}, {"celsius": 200, "log10_per_second": {"r²SCAN+rVV10": 5.3, "CCSD(T) on a cluster": null, "HSE06-D3(BJ)": null, "rev-vdW-DF2": 7.2, "RPBE": null, "ωB97M-V": null}}]}, {"of": "Backwards from the path's end over the saddle. The molecule can desorb instead, so this doesn't rank gases by how readily they react.", "rates": [{"celsius": 100, "log10_per_second": {"r²SCAN+rVV10": 8.3, "CCSD(T) on a cluster": 4.2, "HSE06-D3(BJ)": 6.9, "rev-vdW-DF2": 8.7, "RPBE": null, "ωB97M-V": null}}]}]}, "notes": ["A separate search over sites and conformers found no product of this equation alone that lies more than 0.05 eV below this path's."], "states": {"about": "All of these are r²SCAN+rVV10's, unless a key names another method. An atom's number is its place in the cell, and a bonded neighbour is any atom within about 1.3 times the sum of the covalent radii, which at a saddle can be a mere contact. Energies count from the surface before the step, with any arriving gas far away. An imaginary wavenumber is from DFT's curvature along a direction that the optimiser's model gave, so its size is a lower limit. Stiff vibrations are the harmonic ones above 1300 cm⁻¹, of the atoms around the reacting bonds alone. Atoms' moments are Hirshfeld's. A slab's gap and edges are those of the whole thin slab at its k-points, surface states and underside included, so they aren't the material's own. Where a molecule has no bound empty level, its LUMO is a state of its box. The dipole is the whole cell's, and is positive where its positive end is on top.", "in_order": [{"state": "the surface before the step", "is": "a minimum", "lengths_Å": {"Si159–Cl162": 2.09}, "stiff_vibrations_per_cm": [2237, 2238, 3297], "bonded_neighbours_Å": {"Si159": "H161 1.48, H160 1.48, N134 1.68, Cl162 2.09", "Cl162": "Si159 2.09"}, "bader_charges_e": {"Si159": 2.97, "Cl162": -0.81}, "gap_eV": {"r²SCAN+rVV10": 3.99, "HSE06-D3(BJ)": 4.49}, "band_edges_from_the_vacuum_eV": {"r²SCAN+rVV10": {"highest_filled": -4.71, "lowest_empty": -0.71}, "HSE06-D3(BJ)": {"highest_filled": -5.3, "lowest_empty": -0.81}}, "dipole_e_Å": 0.38}, {"state": "the arriving gas", "is": "an atom of H", "bonded_neighbours_Å": {"H163": "none"}, "bader_charges_e": {"H163": 0.0}, "moments_muB": {"molecule": 1.0, "H163": 1.0}}, {"state": "the adsorbed complex", "is": "a minimum off the path, the lowest that was found with the gas whole, which may lie at another site", "energy_eV": -0.19, "lengths_Å": {"H163–N152": 2.26, "H163–H131": 2.13}, "stiff_vibrations_per_cm": [2234, 2243, 3303], "bonded_neighbours_Å": {"H131": "N98 1.02", "N152": "H158 1.01, H155 1.01, Si93 1.74", "H163": "none"}, "bader_charges_e": {"H131": 0.4, "N152": -1.52, "H163": -0.06}, "moments_muB": {"cell": 1.0, "H163": 0.7, "N152": 0.11}, "gap_eV": {"r²SCAN+rVV10": 2.37, "HSE06-D3(BJ)": 3.35}, "dipole_e_Å": 0.32}, {"state": "the path's start", "is": "a minimum", "energy_eV": -0.1, "lengths_Å": {"H163–Cl162": 3.16, "Si159–Cl162": 2.09}}, {"state": "the saddle", "is": "a saddle", "energy_eV": 0.53, "lengths_Å": {"H163–Cl162": 1.47, "Si159–Cl162": 2.5}, "angles_deg": {"Si159–Cl162–H163": 178}, "imaginary_wavenumber_per_cm": 247, "stiff_vibrations_per_cm": [2186, 2213, 3283], "bonded_neighbours_Å": {"Si159": "H160 1.48, H161 1.48, N134 1.69, Cl162 2.50", "Cl162": "H163 1.47, Si159 2.50", "H163": "Cl162 1.47"}, "bader_charges_e": {"Si159": 2.52, "Cl162": -0.47, "H163": 0.09}, "moments_muB": {"cell": 1.0, "Si159": 0.32, "H163": 0.31, "Cl162": 0.18}, "gap_eV": {"r²SCAN+rVV10": 1.9, "HSE06-D3(BJ)": 2.23}, "dipole_e_Å": 0.34}, {"state": "the path's end", "is": "a minimum", "energy_eV": 0.24, "lengths_Å": {"H163–Cl162": 1.28, "Si159–Cl162": 3.83}, "stiff_vibrations_per_cm": [2125, 2164, 2917, 3389], "bonded_neighbours_Å": {"Si159": "H160 1.49, H161 1.50, N134 1.71", "Cl162": "H163 1.28", "H163": "Cl162 1.28"}, "bader_charges_e": {"Si159": 2.17, "Cl162": -0.3, "H163": 0.28}, "moments_muB": {"cell": 1.0, "Si159": 0.63, "N134": 0.13}, "gap_eV": {"r²SCAN+rVV10": 2.08, "HSE06-D3(BJ)": 2.58}, "dipole_e_Å": 0.56}, {"state": "the surface after the step", "is": "a minimum", "stiff_vibrations_per_cm": [2123, 2163, 3396], "bonded_neighbours_Å": {"Si159": "H160 1.49, H161 1.50, N134 1.71"}, "bader_charges_e": {"Si159": 2.15}, "moments_muB": {"cell": 1.0, "Si159": 0.66, "N134": 0.12}, "gap_eV": {"r²SCAN+rVV10": 2.15, "HSE06-D3(BJ)": 2.65}, "band_edges_from_the_vacuum_eV": {"r²SCAN+rVV10": {"highest_filled": -4.29, "lowest_empty": -2.14}, "HSE06-D3(BJ)": {"highest_filled": -4.67, "lowest_empty": -2.01}}, "dipole_e_Å": 0.46}, {"state": "the leaving gas", "is": "a molecule of HCl", "lengths_Å": {"H163–Cl162": 1.28}, "stiff_vibrations_per_cm": [2969], "bonded_neighbours_Å": {"Cl162": "H163 1.28", "H163": "Cl162 1.28"}, "bader_charges_e": {"Cl162": -0.29, "H163": 0.29}, "homo_lumo_gap_eV": {"r²SCAN+rVV10": 7.77, "HSE06-D3(BJ)": 8.29}}]}, "structures": {"about": "Positions in Å of the reacting groups and the atoms that hold them, with the vacuum along +z. The slab is periodic in its plane, so two bonded atoms may be printed a cell apart. The minima and saddles are r²SCAN+rVV10's.", "the path's start": "N134 1.95 8.91 14.43; Si159 2.09 9.37 16.04; H160 1.57 8.31 16.94; H161 1.44 10.67 16.32; Cl162 4.06 9.65 16.66; H163 6.59 11.43 16.00", "the saddle": "N134 1.94 8.91 14.43; Si159 2.09 9.38 16.04; H160 1.66 8.30 16.96; H161 1.40 10.66 16.34; Cl162 4.40 9.86 16.85; H163 5.74 10.15 17.38", "the path's end": "N134 1.95 8.95 14.45; Si159 2.52 9.51 15.96; H160 2.22 8.49 17.00; H161 1.88 10.80 16.35; Cl162 5.81 10.86 17.37; H163 6.78 11.42 18.00"}, "notes_on_the_results": {"doubts": ["Another proposed path, which might be lower, came to nothing in DFT. It reacted in another way first."]}, "run_times": ["search for the lowest product with the learned potential PET-MAD and D3(BJ), 2 runs (163 to 164 atoms): 329 to 816 s each on 16 vCPUs (AMD EPYC).", "first guesses at the step's saddles with the learned potential PET-MAD and D3(BJ) (164 atoms): 681 s on 16 vCPUs (AMD EPYC).", "relaxations with a learned potential, and not DFT (162 atoms): 44 s on one shared H100.", "checks of the proposed structures with the learned potential PET-MAD and D3(BJ) (164 atoms): 33 s on 8 vCPUs (AMD EPYC).", "r²SCAN+rVV10 relaxation in our DFT code, with the learned potential PET-MAD choosing the steps, 12 runs (159 to 163 atoms): 31 to 737 s each on 16 vCPUs (AMD EPYC, Intel Xeon).", "r²SCAN+rVV10 single point in our DFT code, with a search for lower electronic states, 15 runs (159 to 163 atoms): 38 to 285 s each on 16 vCPUs (AMD EPYC, Intel Xeon).", "r²SCAN+rVV10 relaxation of a molecule in our DFT code, with the learned potential PET-MAD choosing the steps, 4 runs (1 to 5 atoms): 16 to 40 s each on 8 vCPUs (AMD EPYC, Intel Xeon).", "r²SCAN+rVV10 single point of a molecule in our DFT code, with a search for lower electronic states, 4 runs (1 to 5 atoms): 19 to 35 s each on 8 vCPUs (AMD EPYC, Intel Xeon).", "r²SCAN+rVV10 search for saddles and their ends in our DFT code, with the learned potential PET-MAD choosing the steps, 2 runs (163 atoms): 1,253 to 12,455 s each on 16 vCPUs (AMD EPYC 9R45, Intel Xeon).", "rev-vdW-DF2 single point in our DFT code, with a search for lower electronic states, 3 runs (161 to 162 atoms): 51 to 336 s each on 16 vCPUs (AMD EPYC, Intel Xeon).", "RPBE single point in our DFT code, with a search for lower electronic states, 3 runs (161 to 162 atoms): 37 to 116 s each on 16 vCPUs (AMD EPYC, Intel Xeon).", "HSE06-D3(BJ) single point in our DFT code, with a search for lower electronic states, 2 runs (161 atoms): 377 to 440 s each on 16 vCPUs (AMD EPYC, Intel Xeon).", "ωB97M-V single point in our DFT code, with a search for lower electronic states (161 atoms): 568 s on 16 vCPUs (Intel Xeon).", "rev-vdW-DF2 single point of a molecule in our DFT code, with a search for lower electronic states, 3 runs (1 to 2 atoms): 10 to 17 s each on 8 vCPUs (AMD EPYC, AMD EPYC 9755).", "RPBE single point of a molecule in our DFT code, with a search for lower electronic states, 3 runs (1 to 2 atoms): 7 s each on 8 vCPUs (AMD EPYC, AMD EPYC 9755).", "HSE06-D3(BJ) single point of a molecule in our DFT code, with a search for lower electronic states, 3 runs (1 to 2 atoms): 8 to 18 s each on 8 vCPUs (AMD EPYC).", "HSE06-D3(BJ) single point in our DFT code, with a search for lower electronic states (162 atoms): 20 s on one H100.", "r²SCAN+rVV10 force constants by finite differences in our DFT code, 6 runs (161 to 163 atoms): 632 to 1,111 s each on 16 vCPUs (AMD EPYC 9755, Intel Xeon).", "r²SCAN+rVV10 force constants by finite differences in our DFT code, 3 runs (1 to 2 atoms): 22 to 34 s each on 8 vCPUs (AMD EPYC).", "search for the step's paths with the learned potential PET-MAD and D3(BJ) (163 atoms): 6,560 s on 16 vCPUs (AMD EPYC).", "ωB97M-V single point of a molecule in our DFT code, with a search for lower electronic states, 2 runs (1 to 2 atoms): 18 to 39 s each on 8 vCPUs (AMD EPYC).", "ωB97M-V single point in our DFT code, with a search for lower electronic states (162 atoms): 31 s on one H100.", "rev-vdW-DF2 single points on 4 structures in our DFT code, with a search for lower electronic states (163 atoms): 383 s on 16 vCPUs (AMD EPYC).", "RPBE single points on 4 structures in our DFT code, with a search for lower electronic states (163 atoms): 242 s on 16 vCPUs (Intel Xeon).", "HSE06-D3(BJ) single points on 4 structures in our DFT code, with a search for lower electronic states (163 atoms): 52 s on one H100.", "ωB97M-V single points on 4 structures in our DFT code, with a search for lower electronic states (163 atoms): 99 s on one H100.", "single points of a molecule or a capped cluster in HSE06-D3(BJ), ωB97M-V, r²SCAN+rVV10, in a triple-zeta basis, in our DFT code, 7 runs (1 to 8 atoms): 3 to 7 s each on 8 vCPUs (AMD EPYC).", "CCSD(T) of a molecule or a capped cluster in a triple-zeta basis, with MP2 in a quadruple-zeta one, in our DFT code, 7 runs (1 to 8 atoms): 2 to 27 s each on 8 vCPUs (AMD EPYC)."]}